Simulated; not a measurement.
{"capacitor": "A film of tetragonal (P4mm) BaTiO₃ (001), 11 cation planes thick, ending in BaO, at the polar bulk's lattice, between Ru(0001) electrodes", "model": "It's a periodic stack at 0 K, which starts as one domain with abrupt, coherent interfaces, though the search may move their outermost anions. One slab of the electrode joins the film's top to the next image's bottom, which shorts the capacitor. The cell's area is 94.3 Å², each plane has 6 of the film's cations, and the electrodes are strained onto it. All but three planes at each face of the film move sideways as one, so in its middle the octahedra can't tilt, nor the film polarise in its plane.", "method": "Plane-wave PAW DFT in VASP 6.6.1 at 520 eV, with 3 irreducible k-points, Gaussian smearing of 0.15 eV and no spin. For each face the learned potential PET-MAD proposed structures, from a basin-hopping search of the registry and the outermost atoms' places, at one orientation of the electrode. Where it found several low ones, they were ranked by three DFT steps each, in a film of 9 cation planes whose middle was held as in the bulk. The whole stack's atoms and its third cell vector were then relaxed in r²SCAN+rVV10, with PET-MAD proposing the steps. Every other method is a single point on that structure. A barrier is the distance from the Fermi level to the film's band edge, extrapolated to its outermost cations along the straight line of the electrostatic potential at its middle's atoms, whose slope is the field. In a polar (001) fluorite that line is fitted with a tail from each face, which falls to 31% a plane, so its field is the one that the middle would have without the faces' distortions. r²SCAN+rVV10's edges are those of a crystal that repeats the film's middle, on a Γ-centred mesh and without spin–orbit coupling. Each other method's edges are those, moved by its difference from r²SCAN+rVV10 in the bulk. r²SCAN+rVV10, PBEsol, LDA and RPBE, whose gaps are too small, are each self-consistent in the whole stack, as is TASK, whose gap is wider. The values with HSE06's edges keep r²SCAN+rVV10's potential and Fermi level in the stack. The polarisation is the Berry phase of the crystal that repeats the middle, and the displacement field adds the electrons' response to the film's field, by PBEsol's optical permittivity. A layer's offset is null where it lacks a fifth or more of the bulk's anions. A contact is a pair within 1.2 times the sum of its covalent radii, and isn't a bond where anions lie between two metals.", "known_errors": "These ideal interfaces miss our marks against measured ones, which are rough, oxidised and full of defects. Our 52 barriers with HSE06's edges are a mean of 0.6 eV (28%) off, counting three that we couldn't calculate as wholly wrong, and their changes between electrodes 0.47 eV (94%), with 71% of signs right. In GaN the Fermi level always came out too near the valence band, by up to 1.2 eV. In our own tests, HSE06 in the whole stack differed from its edges alone by a mean of 0.15 eV, and by up to 0.7 (25%). An electrode twice as thick moved two stacks' barriers by up to 0.07 eV (3%), and Quantum ESPRESSO matched VASP's PBEsol barriers to a mean of 0.01 eV (under 1%). The barriers' changes on switching also miss our mark. Eight are a mean of 0.7 eV (130%) from measured ones, which is worse than guessing no change. SrRuO₃'s screening length on BaTiO₃ is 2.1 and 3.4 times two measured ones. An electrode twice as thick moved two stacks' changes by 0.05 eV (14 and 10%). Faces of nearly the same energy can have very different barriers, and the search can miss a lower one. Between HfO₂, Hf₀.₅Zr₀.₅O₂ and ZrO₂ on one electrode, beyond the usual shift between those films, 30% of the barriers differed by over 0.25 eV (14% of their mean), and the worst by 2.5 eV, which can reverse the change on switching. So such a difference may come from the face that was found, and not from the film or electrode.", "numerical_checks": "The relaxation took 6 DFT points, and left a largest force of 0.014 eV/Å. A single point with spin kept some moments, but changed the energy by under 0.005 eV a cell, which is too little to tell whether the stack is magnetic. A finer k-mesh moves PBEsol's barriers by up to 0.011 eV (0.6% of its gap), and the voltage across the film from 0.141 to 0.141 V (by 0%).", "doubts": ["Some of these results are doubtful; see the notes after them."], "the_film's_bulk": {"lattice": "stress-free", "atoms_in_its_cell": 5, "that_cell's_r²SCAN+rVV10_edges_A": [3.965, 3.965, 4.061], "angles_deg": [90.0, 90.0, 90.0], "gaps_eV": {"r²SCAN+rVV10": 2.23, "PBEsol": 1.83, "LDA": 1.78, "RPBE": 1.91, "TASK": 2.62, "HSE06": 3.33}, "the_polar_phase's_r²SCAN+rVV10_polarisation_across_the_film_uC_per_cm2": 34.4, "its_PBEsol_optical_permittivity": 5.65}, "the_electrodes": {"crystal": "hcp Ru", "face": "Ru(0001)", "r²SCAN+rVV10_bulk_a_b_c_A": [2.699, 2.699, 4.255], "principal_strains_to_fit_the_film_percent": [1.8, -2.1], "atomic_planes": 6, "atoms_in_its_first_plane": {"Ru": 15}}, "on_switching": {"about": "The downward state is the upward one inverted. Each polarity has its own lowest interfaces, so these include any change in their bonding or registry, which a real electrode may not follow. The effective screening length is ε₀ times the barrier's change over the displacement field's, and is negative where that bonding outweighs the imperfect screening.", "either_electrode": {"electron_barrier_with_the_polarisation_pointing_away_less_towards_it_eV": {"r²SCAN+rVV10": -0.18, "PBEsol": -0.14, "LDA": -0.11, "RPBE": -0.1, "TASK": -0.13, "the_methods_agree_in_sign": "yes", "PBEsol_on_a_finer_k-mesh": -0.14}, "r²SCAN+rVV10_effective_screening_length_A": -0.022}}, "polarised_upwards": {"outcome": "It stays polar, with 104% of the bulk's polarisation across its middle.", "between_the_outermost_cation_planes_A": 20.42, "barriers_at_the_bottom_and_top_eV": {"HSE06's edges on r²SCAN+rVV10's line-up": {"for_electrons": [0.93, 1.11], "for_holes": [2.4, 2.22]}, "r²SCAN+rVV10": {"for_electrons": [0.54, 0.72], "for_holes": [1.69, 1.51]}, "PBEsol": {"for_electrons": [0.44, 0.58], "for_holes": [1.39, 1.24]}, "LDA": {"for_electrons": [0.37, 0.47], "for_holes": [1.41, 1.3]}, "RPBE": {"for_electrons": [0.5, 0.6], "for_holes": [1.41, 1.31]}, "TASK": {"for_electrons": [0.66, 0.79], "for_holes": [1.97, 1.84]}, "PBEsol_on_a_finer_k-mesh": {"for_electrons": [0.45, 0.59], "for_holes": [1.37, 1.23]}}, "upward_field_in_the_film_MV_per_cm": {"r²SCAN+rVV10": 0.9, "PBEsol": 0.7, "LDA": 0.5, "RPBE": 0.5, "TASK": 0.6}, "r²SCAN+rVV10_in_the_middle": {"upward_polarisation_of_its_structure_at_no_field_uC_per_cm2": 35.8, "upward_displacement_field_uC_per_cm2": 36.2, "strain_across_the_film_percent": 0.3}, "r²SCAN+rVV10_cation_planes_from_the_bottom": {"height_A": [0.0, 2.12, 4.13, 6.21, 8.19, 10.29, 12.25, 14.36, 16.33, 18.45, 20.42], "cations'_offset_above_their_layer's_anions_A": [0.64, 0.2, 0.13, 0.15, 0.14, 0.15, 0.14, 0.15, 0.14, 0.14, 0.17], "that_offset_in_the_bulk_A": [0.13, 0.14, 0.13, 0.14, 0.13, 0.14, 0.13, 0.14, 0.13, 0.14, 0.13], "states_at_the_Fermi_level_per_eV_and_cation": [0.027, 0.0078, 0.00017, 0.00033, 4.1e-06, 5.1e-05, 2.7e-06, 0.00035, 0.00016, 0.0066, 0.02], "cations'_mean_Bader_charge_e": [1.51, 2.24, 1.56, 2.28, 1.56, 2.28, 1.56, 2.28, 1.57, 2.26, 1.53]}, "r²SCAN+rVV10_interfaces": {"bottom": {"outermost_cations_to_the_electrode's_first_plane_A": 3.16, "that_plane's_buckling_A": 0.37, "outermost_non-metals'_heights_beyond_those_cations_A": {"O": [-0.16, -0.16, -0.13, 0.89, 1.6, 1.79]}, "contacts_from_the_film_to_the_electrode": [{"pair": "O–Ru", "per_nm2": 7.4, "shortest_and_mean_A": [1.97, 2.09]}, {"pair": "Ba–Ru", "per_nm2": 27.6, "shortest_and_mean_A": [3.31, 3.75]}], "this_face_has_reacted": "The electrode took 3 of the film's O in each cell, against 6 of its cations in a plane.", "Bader_charge_of_the_electrode's_nearer_half_e_per_nm2": 0.51, "outermost_non-metals'_mean_Bader_charges_e": {"O": -1.18}, "search": "PET-MAD relaxed 192 structures, and DFT tried 4. In J/m² over the chosen one they had 0.04, 0.04, 0.00, 0.04 in r²SCAN+rVV10, roughly, and -0.01, -0.00, 0.00, 0.02 on PET-MAD."}, "top": {"outermost_cations_to_the_electrode's_first_plane_A": 3.43, "that_plane's_buckling_A": 0.04, "outermost_non-metals'_heights_beyond_those_cations_A": {"O": [-0.18, -0.17, -0.17, -0.17, -0.17, -0.16]}, "contacts_from_the_film_to_the_electrode": [{"pair": "Ba–Ru", "per_nm2": 23.3, "shortest_and_mean_A": [3.48, 3.92]}], "Bader_charge_of_the_electrode's_nearer_half_e_per_nm2": -1.51, "outermost_non-metals'_mean_Bader_charges_e": {"O": -1.24}, "search": "PET-MAD relaxed 192 structures, and DFT tried 4. In J/m² over the chosen one they had 0.00, 0.15, 0.13, 0.16 in r²SCAN+rVV10, roughly, and 0.00, 0.10, 0.12, 0.14 on PET-MAD."}}, "r²SCAN+rVV10_structure": {"formula": "O96Ba36Ti30Ru90", "cell_A": [[-7.93, 0.0, 0.0], [-3.965, -11.896, 0.0], [2.335, -2.612, 37.544]], "only_these_atoms_are_printed": "those from 0.7 Å inside the outermost cations' planes to 3.7 Å outside", "atoms_x_y_z_A": "Ru -3.23 -8.91 -3.23; Ru -8.66 -8.91 -3.23; Ru -3.32 -4.19 -3.23; Ru -5.95 -4.06 -3.23; Ru -8.58 -4.19 -3.23; Ru -4.66 -1.77 -3.20; Ru -7.24 -1.77 -3.20; Ru -9.91 -11.28 -3.19; Ru -4.65 -11.19 -3.17; Ru -7.25 -11.18 -3.17; Ru -9.92 -6.48 -3.17; Ru -4.60 -6.47 -3.14; Ru -7.29 -6.46 -3.14; Ru -5.95 -8.96 -3.07; Ru -1.98 -1.86 -2.86; O -5.95 -7.27 -1.79; O -5.95 -10.50 -1.60; O -2.00 -1.92 -0.89; Ba -8.06 -7.98 -0.01; Ba -3.87 -7.98 -0.01; Ba -4.02 -0.06 -0.01; Ba -7.90 -0.06 -0.01; Ba -8.02 -3.90 0.02; Ba -3.91 -3.90 0.02; O -2.00 -5.99 0.13; O -9.93 -9.95 0.16; O -5.96 -2.01 0.16; O -5.96 -2.01 20.24; O -2.00 -5.97 20.24; O -2.00 -2.02 20.24; O -9.92 -9.94 20.25; O -5.97 -5.97 20.25; O -5.97 -9.94 20.26; Ba -7.94 -3.99 20.41; Ba -3.98 -4.00 20.41; Ba -3.98 -7.96 20.42; Ba -0.02 -0.03 20.42; Ba -7.94 -7.95 20.43; Ba -3.98 -0.03 20.43; Ru -6.25 -9.94 23.83; Ru -8.91 -9.94 23.84; Ru -6.25 -5.19 23.84; Ru -2.29 -2.80 23.84; Ru -3.61 -9.94 23.85; Ru -7.58 -2.79 23.85; Ru -4.94 -2.80 23.85; Ru -8.90 -5.19 23.85; Ru -6.25 -0.42 23.86; Ru -0.97 -0.43 23.86; Ru -7.58 -7.55 23.86; Ru -4.94 -7.56 23.86; Ru -10.22 -7.56 23.86; Ru -3.61 -5.19 23.86; Ru -3.61 -0.43 23.87"}}, "notes_on_the_results": {"doubts": ["In this stack, the bottom face reacted in the search and isn't abrupt, as the electrode took 3 of the film's O in each cell, against 6 of its cations in a plane."]}, "run_times": ["r²SCAN+rVV10 relaxation of the film's bulk crystal in VASP (5 atoms): 494 s on 32 vCPUs (AMD EPYC).", "r²SCAN+rVV10, PBEsol, LDA, RPBE, TASK band edges of the film's bulk crystal in VASP (5 atoms): 51 s on 32 vCPUs (AMD EPYC).", "HSE06 band edges of the film's bulk crystal in VASP (5 atoms): 881 s on 32 vCPUs (AMD EPYC).", "r²SCAN+rVV10 Berry phases and PBEsol optical permittivity of the film's bulk crystal in VASP (5 atoms): 1,003 s on 32 vCPUs (AMD EPYC).", "r²SCAN+rVV10 relaxation of an electrode's bulk crystal in VASP (2 atoms): 217 s on 16 vCPUs (AMD EPYC).", "search for an interface's structure with the learned potential PET-MAD, 2 runs (192 atoms): 1,191 to 1,393 s each on 32 vCPUs (AMD EPYC, Intel Xeon).", "first relaxation of a capacitor with the learned potential PET-MAD, 8 runs (222 to 252 atoms): 19 to 36 s each on 8 vCPUs (AMD EPYC, Intel Xeon).", "r²SCAN+rVV10 relaxation of a capacitor in VASP, with steps from PET-MAD, 9 runs (222 to 252 atoms): 8,322 to 22,093 s each on 32 vCPUs (AMD EPYC, Intel Xeon).", "r²SCAN+rVV10 single point of a capacitor in VASP, with Bader charges by critic2 (252 atoms): 15,766 s on 32 vCPUs (AMD EPYC).", "PBEsol, LDA, RPBE single points of a capacitor in VASP (252 atoms): 9,184 s on 32 vCPUs (AMD EPYC).", "PBEsol single point of a capacitor in VASP (252 atoms): 4,817 s on 32 vCPUs (AMD EPYC).", "r²SCAN+rVV10 single point of a capacitor with spin in VASP (252 atoms): 17,018 s on 32 vCPUs (Intel Xeon).", "TASK single point of a capacitor in VASP (252 atoms): 13,365 s on 32 vCPUs (AMD EPYC).", "r²SCAN+rVV10 band edges and Berry phase of a crystal that repeats the film's middle in VASP (5 atoms): 69 s on 32 vCPUs (Intel Xeon)."]}